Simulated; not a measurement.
{"formula": "BiIrO4", "space_group": "P2_1/c", "property": "electronic permittivity and Born charges", "method": {"name": "HSE06 perturbation theory, with the ions held, on the structure from r²SCAN, in its magnetic order", "program": "dft", "known_error": "In our tests of HSE06 on 15 magnetic insulators, beside four in which it gave no value or didn't finish, the electronic permittivity was typically 6% from the measured one, and no crystal's mean error was much over 10%, except in two compounds of Eu, whose values were 20 and 51% too high, but no tested crystal had a moment on a 4d or 5d metal."}, "notes": ["HSE06, or a U, can also open a gap in a crystal that is really a metal, and an insulator's response then doesn't apply to it.", "The structure's stability wasn't tested in HSE06.", "The remaining notes are on the crystal's structure and ground state.", "Without a U, r²SCAN can turn an insulating oxide or halide with moments into a metal.", "The magnetic orders were compared without spin–orbit coupling, which is strong on Ir, and can change which is lowest.", "r²SCAN can give a metal moments that are too large, or that the real one lacks, and can choose the wrong order."], "caution": "Some of these results are doubtful; see the notes after them.", "structure": {"cell": {"a": 7.541, "b": 5.465, "c": 7.455, "beta": 99.46}, "sites": [["Bi", "4e", 0.1668, 0.2228, 0.3864], ["Ir", "4e", 0.3383, 0.7321, 0.2013], ["O", "4e", 0.1145, 0.5384, 0.1836], ["O", "4e", 0.1897, 0.0113, 0.1268], ["O", "4e", 0.3381, 0.633, 0.9483], ["O", "4e", 0.4367, 0.092, 0.7993]], "relaxed_in": "r²SCAN", "starting_structure": "a calculated one from the Alexandria database"}, "values": {"electronic_permittivity": null, "refractive_index": null, "principal_refractive_indices": null, "birefringence": null, "reflectance_below_the_gap": null, "electronic_polarisability_Å3_per_formula_unit": null, "electronic_permittivity_tensor": null, "born_charges_e": null}, "ground_state": {"method": "r²SCAN", "program": "dft", "energy_above_hull_meV_per_atom": 28, "magnetic_order": "antiferromagnetic", "kind_of_order_is_decided_in_this_method": false}, "notes_on_the_results": {"notes": ["The numbers that follow are only as calculated, and are too unsure to count as results. The response to a field didn't converge with the k-points of our usual mesh, and a run on a finer one gave no result.", "Electronic permittivity ε∞, with the ions held: 49.75 along b, and from 16.64 to 22.66 in the plane of a and c, with a mean of 29.68. Well below the gap and above the vibrations, the mean gives a refractive index of 5.448, and the birefringence is 2.975.", "Born charges in e, as means over directions: Bi +6.39 (principal values +4.94, +6.25 and +7.96), Ir +7.67 (principal values +2.69, +6.38 and +13.95), O1 −5.41 (principal values −10.79, −4.45 and −0.99), O2 −4.56 (principal values −10.04, −2.30 and −1.34), O3 −2.94 (principal values −6.39, −4.14 and +1.71), O4 −1.15 (principal values −4.33, −0.86 and +1.74).", "The crystal has no gap in r²SCAN, and a separate run found one of 0.26 eV in HSE06. Spin–orbit coupling, which is left out, may narrow or close this gap. In our tests on 266 insulators with bismuth, it took 0.45 eV off the gap in the median, and up to 1.7.", "Where the gap without exact exchange is narrow or closed, as it is here, HSE06's electronic permittivity can be far off.", "The remaining notes are on the crystal's structure and ground state.", "The magnetic order is undecided, since the lowest states are too close to rank with confidence.", "Spin–orbit coupling takes the ground state's largest spin moment from 0.40 to 0.19 μB."]}, "run_times": {"this_property": ["HSE06 single point (24 atoms, 32 k-points, spin-polarised): 2.2 min on 16 vCPUs (AMD EPYC).", "HSE06 DFPT permittivity and Born charges with their ground state (24 atoms, 32 k-points, spin-polarised): 2.0 h on 32 vCPUs (AMD EPYC).", "PBEsol+U single point, 10 runs (24 atoms, spin-polarised): from 9 s (16 k-points, light settings) to 37 s (32 k-points) on 4 vCPUs (AMD EPYC), summing to 4.0 min.", "PBEsol+U single point (24 atoms, 300 k-points, spin-polarised): 51 s on 16 vCPUs (AMD EPYC).", "PBEsol+U search for the lowest filling of the orbitals, 2 runs (24 atoms, 12 k-points, spin-polarised, light settings): 15 to 52 s each on 4 vCPUs (AMD EPYC).", "PBEsol+U single point with band energies (24 atoms, 300 k-points, bands at 236 k-points, spin-polarised): 95 s on 16 vCPUs (AMD EPYC).", "HSE06 DFPT permittivity and Born charges with their ground state, unfinished (24 atoms, 147 k-points, spin-polarised): 17 h on 32 vCPUs (Intel Xeon).", "Together these used 612 vCPU-hours."]}}